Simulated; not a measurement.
{"formula": "C16H12Cl4CuN2O5", "space_group": "P-1", "property": "electric field gradients and quadrupole couplings", "method": {"name": "r²SCAN+rVV10", "program": "dft", "known_error": "In our tests on 74 crystals, none a known magnet or with a U, 83 quadrupole couplings lay typically 10% from the measured ones, but small ones can be far off, and in four salts with nearly degenerate d orbitals Fe's Mössbauer splittings were mostly 1.6 to 3 times too large."}, "notes": ["The gradients are for atoms at rest. Vzz is the tensor's principal value of largest size. A coupling is the size of eQVzz/h, for the isotope's tabulated quadrupole moment Q (Stone, IAEA, INDC(NDS)-0833, 2021). A site's number counts its element's sites in the structure's order.", "The gradients are those of the magnetic state, whose order, uneven filling of the orbitals or slight distortion can give a site a gradient or an asymmetry that the structure's symmetry forbids. Where it makes a site's atoms differ, the largest is given. An NQR line leaves out the hyperfine field of that order, which would split it.", "Our tests had no ²H, and no ¹⁴N in a molecule. Where water or a CH₃, NH₃ or NH₄ group turns, a measured coupling is an average, and can be far smaller.", "The remaining notes are on the crystal's structure and ground state.", "r²SCAN binds monovalent Cu in oxides too weakly against divalent Cu and the metal, by about 0.1 eV for each Cu atom in our test against measurement. So it makes Cu₂O unstable against CuO and Cu, though the real one is stable. r²SCAN binds monovalent Cu in halides too weakly against divalent Cu and the metal, by 0.3 to 0.5 eV for each Cu atom in our tests against measurement. So it makes the real CuCl, CuBr and CuI unstable, and halides with less Cu too stable.", "Without a U, the gap in r²SCAN+rVV10 of a compound with moments on an open d shell can be several times too narrow.", "r²SCAN+rVV10 can choose the wrong magnetic order, or give one to a crystal that really has none."], "caution": "Some of these results are doubtful; see the notes after them.", "values": {"sites": {"N1": {"Vzz_1e21_V_per_m2": -5.6, "asymmetry": 0.03, "isotope": "14N", "quadrupole_coupling_size_MHz": 2.77, "highest_NQR_line_MHz": 2.1}, "N2": {"Vzz_1e21_V_per_m2": -5.34, "asymmetry": 0.04, "isotope": "14N", "quadrupole_coupling_size_MHz": 2.64, "highest_NQR_line_MHz": 2.0}, "H1": {"Vzz_1e21_V_per_m2": 2.83, "asymmetry": 0.06, "isotope": "2H", "quadrupole_coupling_size_MHz": 0.196, "highest_NQR_line_MHz": 0.15}, "H2": {"Vzz_1e21_V_per_m2": 2.43, "asymmetry": 0.03, "isotope": "2H", "quadrupole_coupling_size_MHz": 0.168, "highest_NQR_line_MHz": 0.127}, "H3": {"Vzz_1e21_V_per_m2": 2.74, "asymmetry": 0.04, "isotope": "2H", "quadrupole_coupling_size_MHz": 0.189, "highest_NQR_line_MHz": 0.144}, "H4": {"Vzz_1e21_V_per_m2": 2.74, "asymmetry": 0.05, "isotope": "2H", "quadrupole_coupling_size_MHz": 0.189, "highest_NQR_line_MHz": 0.144}, "H5": {"Vzz_1e21_V_per_m2": 2.87, "asymmetry": 0.06, "isotope": "2H", "quadrupole_coupling_size_MHz": 0.198, "highest_NQR_line_MHz": 0.152}, "H6": {"Vzz_1e21_V_per_m2": 3.16, "asymmetry": 0.15, "isotope": "2H", "quadrupole_coupling_size_MHz": 0.219, "highest_NQR_line_MHz": 0.172}, "H7": {"Vzz_1e21_V_per_m2": 2.7, "asymmetry": 0.13, "isotope": "2H", "quadrupole_coupling_size_MHz": 0.187, "highest_NQR_line_MHz": 0.146}, "H8": {"Vzz_1e21_V_per_m2": 2.9, "asymmetry": 0.07, "isotope": "2H", "quadrupole_coupling_size_MHz": 0.2, "highest_NQR_line_MHz": 0.153}, "H9": {"Vzz_1e21_V_per_m2": 2.75, "asymmetry": 0.07, "isotope": "2H", "quadrupole_coupling_size_MHz": 0.19, "highest_NQR_line_MHz": 0.146}, "H10": {"Vzz_1e21_V_per_m2": 2.8, "asymmetry": 0.04, "isotope": "2H", "quadrupole_coupling_size_MHz": 0.194, "highest_NQR_line_MHz": 0.147}, "H11": {"Vzz_1e21_V_per_m2": 2.65, "asymmetry": 0.03, "isotope": "2H", "quadrupole_coupling_size_MHz": 0.183, "highest_NQR_line_MHz": 0.139}, "H12": {"Vzz_1e21_V_per_m2": 2.84, "asymmetry": 0.06, "isotope": "2H", "quadrupole_coupling_size_MHz": 0.196, "highest_NQR_line_MHz": 0.15}, "Cu": {"Vzz_1e21_V_per_m2": -13.8, "asymmetry": 0.97, "Vzz_axis": "at 90° to its shortest bond (to O)", "isotope": "63Cu", "quadrupole_coupling_size_MHz": 73.5, "highest_NQR_line_MHz": 42.1}, "C1": {"Vzz_1e21_V_per_m2": 3.11, "asymmetry": 0.2}, "C2": {"Vzz_1e21_V_per_m2": -4.93, "asymmetry": 0.62}, "C3": {"Vzz_1e21_V_per_m2": 4.23, "asymmetry": 0.19}, "C4": {"Vzz_1e21_V_per_m2": 3.45, "asymmetry": 0.79}, "C5": {"Vzz_1e21_V_per_m2": 3.38, "asymmetry": 0.28}, "C6": {"Vzz_1e21_V_per_m2": 2.87, "asymmetry": 0.17}, "C7": {"Vzz_1e21_V_per_m2": -2.31, "asymmetry": 0.79}, "C8": {"Vzz_1e21_V_per_m2": 3.11, "asymmetry": 0.38}, "C9": {"Vzz_1e21_V_per_m2": -2.27, "asymmetry": 0.82}, "C10": {"Vzz_1e21_V_per_m2": 2.87, "asymmetry": 0.4}, "C11": {"Vzz_1e21_V_per_m2": 2.84, "asymmetry": 0.14}, "C12": {"Vzz_1e21_V_per_m2": 3.47, "asymmetry": 0.81}, "C13": {"Vzz_1e21_V_per_m2": 3.25, "asymmetry": 0.1}, "C14": {"Vzz_1e21_V_per_m2": 3.83, "asymmetry": 0.16}, "C15": {"Vzz_1e21_V_per_m2": 3.18, "asymmetry": 0.19}, "C16": {"Vzz_1e21_V_per_m2": -4.46, "asymmetry": 0.72}, "O1": {"Vzz_1e21_V_per_m2": 10.8, "asymmetry": 0.77, "isotope": "17O", "quadrupole_coupling_size_MHz": 6.69, "highest_NQR_line_MHz": 1.84}, "O2": {"Vzz_1e21_V_per_m2": -11.8, "asymmetry": 0.65, "isotope": "17O", "quadrupole_coupling_size_MHz": 7.31, "highest_NQR_line_MHz": 2.05}, "O3": {"Vzz_1e21_V_per_m2": -13.1, "asymmetry": 0.36, "isotope": "17O", "quadrupole_coupling_size_MHz": 8.1, "highest_NQR_line_MHz": 2.37}, "O4": {"Vzz_1e21_V_per_m2": -11.8, "asymmetry": 0.59, "isotope": "17O", "quadrupole_coupling_size_MHz": 7.28, "highest_NQR_line_MHz": 2.06}, "O5": {"Vzz_1e21_V_per_m2": -12.7, "asymmetry": 0.54, "isotope": "17O", "quadrupole_coupling_size_MHz": 7.88, "highest_NQR_line_MHz": 2.25}, "Cl1": {"Vzz_1e21_V_per_m2": 37.0, "asymmetry": 0.04, "isotope": "35Cl", "quadrupole_coupling_size_MHz": 73.1, "highest_NQR_line_MHz": 36.6}, "Cl2": {"Vzz_1e21_V_per_m2": 37.2, "asymmetry": 0.02, "isotope": "35Cl", "quadrupole_coupling_size_MHz": 73.5, "highest_NQR_line_MHz": 36.7}, "Cl3": {"Vzz_1e21_V_per_m2": 36.1, "asymmetry": 0.1, "isotope": "35Cl", "quadrupole_coupling_size_MHz": 71.3, "highest_NQR_line_MHz": 35.7}, "Cl4": {"Vzz_1e21_V_per_m2": 36.9, "asymmetry": 0.1, "isotope": "35Cl", "quadrupole_coupling_size_MHz": 72.8, "highest_NQR_line_MHz": 36.5}}}, "structure": {"cell": {"a": 8.134, "b": 10.712, "c": 11.661, "alpha": 67.34, "beta": 76.93, "gamma": 74.3}, "sites": [["N", "2i", 0.1762, 0.4573, 0.3557], ["N", "2i", 0.3158, 0.2723, 0.5523], ["H", "2i", 0.0176, 0.7589, 0.1445], ["H", "2i", 0.0408, 0.8114, 0.8625], ["H", "2i", 0.0771, 0.8506, 0.2954], ["H", "2i", 0.0847, 0.5034, 0.191], ["H", "2i", 0.1851, 0.7964, 0.5008], ["H", "2i", 0.178, 0.0298, 0.4525], ["H", "2i", 0.1937, 0.0053, 0.595], ["H", "2i", 0.3225, 0.623, 0.6822], ["H", "2i", 0.4298, 0.0714, 0.642], ["H", "2i", 0.4513, 0.3694, 0.7992], ["H", "2i", 0.4165, 0.3317, 0.1578], ["H", "2i", 0.5199, 0.1252, 0.8054], ["Cu", "2i", 0.2355, 0.2498, 0.4146], ["C", "2i", 0.0715, 0.6899, 0.2293], ["C", "2i", 0.0983, 0.1826, 0.1151], ["C", "2i", 0.1029, 0.7406, 0.3126], ["C", "2i", 0.1089, 0.5469, 0.254], ["C", "2i", 0.1656, 0.1483, 0.2394], ["C", "2i", 0.1736, 0.6473, 0.4215], ["C", "2i", 0.2084, 0.5059, 0.4382], ["C", "2i", 0.2151, 0.6875, 0.5134], ["C", "2i", 0.285, 0.4058, 0.5438], ["C", "2i", 0.2911, 0.5915, 0.6133], ["C", "2i", 0.3304, 0.4476, 0.6309], ["C", "2i", 0.3997, 0.1758, 0.6431], ["C", "2i", 0.3912, 0.8269, 0.728], ["C", "2i", 0.4142, 0.3429, 0.7291], ["C", "2i", 0.4505, 0.2079, 0.7339], ["C", "2i", 0.4513, 0.7244, 0.8535], ["O", "2i", 0.1561, 0.2542, 0.2672], ["O", "2i", 0.1521, 0.075, 0.5158], ["O", "2i", 0.2092, 0.0256, 0.3035], ["O", "2i", 0.2367, 0.8875, 0.7302], ["O", "2i", 0.5043, 0.8444, 0.6338], ["Cl", "2i", 0.1311, 0.3456, 0.0033], ["Cl", "2i", 0.1827, 0.0506, 0.0488], ["Cl", "2i", 0.3176, 0.6001, 0.929], ["Cl", "2i", 0.444, 0.8218, 0.9493]], "relaxed_in": "r²SCAN+rVV10", "starting_structure": "a measured one from the Crystallography Open Database"}, "ground_state": {"method": "r²SCAN+rVV10", "program": "dft", "energy_above_hull_meV_per_atom": 263, "magnetic_order": "ferromagnetic", "kind_of_order_is_decided_in_this_method": false}, "notes_on_the_results": {"notes": ["By Löwdin's projections, Cu's d orbitals hold 9.29 electrons, and dxy + dx²−y² − (dxz + dyz)/2 − dz² is −0.54, with z along the axis of Vzz. These counts move charge from anions to cations, so they compare only between sites with like neighbours, and to about 0.03 electron. A positive imbalance makes Vzz more positive, but uneven p orbitals, which aren't counted, often outweigh it.", "Where the asymmetry is near 1, Vzz's sign and axis say little.", "The remaining notes are on the crystal's structure and ground state.", "Its volume ends 6% smaller than in the measured structure from which it began. The calculation leaves out thermal and zero-point expansion.", "The magnetic order is undecided, since the lowest states are too close to rank with confidence."]}, "run_times": {"this_property": ["r²SCAN+rVV10 single point with electric field gradients (80 atoms, 60 k-points, spin-polarised): 5.1 min on 16 vCPUs (Intel Xeon).", "r²SCAN+rVV10 single point (80 atoms, 60 k-points, spin-polarised): 8.9 min on 16 vCPUs (Intel Xeon).", "Together these used 3.8 vCPU-hours."]}}